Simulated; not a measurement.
{"step": "CH3CHCH2* → CH3CHCH* + H*", "face": "C54-TiSi₂(111)", "about": "Part of a network of reactions for the thermal atomic layer deposition of TiSi2 on itself. The slab was cut from the crystal at rev-vdW-DF2's lattice (a = 4.805, b = 8.267, c = 8.541 Å), and is 6.9 Å thick, with its lowest 42% of atoms held and Si outermost. In rev-vdW-DF2 it had the lowest surface energy of 26 endings of 9 low-index faces that aren't polar, each in its smallest cell, at chemical potentials midway between those of the film's equilibria with its two neighbouring solids. In rev-vdW-DF2's tests of this slab with Cl, CO and an adatom, a finer k-mesh than the energies' moved an energy of adsorption by up to 0.01 eV (1.1%), a wider cell (where the site was the same) by 0.006 eV (0.5%), and more held layers by 0.04 eV (3.5%), where the percentages are of those energies' mean size. The film is taken to be this form of the crystal, though it may grow in another, or be amorphous.", "method": "Plane-wave PAW DFT in our DFT code. rev-vdW-DF2 made the structures and vibrations, from starts that learned potentials proposed, and r²SCAN+rVV10, optB88-vdW and RPBE are single points on those structures. optB88-vdW is close kin to rev-vdW-DF2, so their agreement shows little, and RPBE has no dispersion, so it binds large fragments too weakly. A star marks what is adsorbed. Each fragment is alone in its cell on a clean face, where a film that grows is crowded and rough. Energies are electronic, with no zero-point energy unless they say so. The slab is Ti24Si48, with its lowest 30 atoms held, in a cell of 1.36 nm² by 22.5 Å, with a dipole correction. Its k-mesh is 2×2 shifted for structures and 3×3 for energies, which are extrapolated from a Gaussian smearing of 0.2 eV. Each energy had a search for lower electronic states. rev-vdW-DF2's also tested for a magnet, and the other methods have spin only where it found one. Wavenumbers are with the slab held still, so by the reduced mass the stretch of a bond to one of its atoms is too low, by up to about half where that atom is much the lighter. Reactants and products are each at their lowest found, and apart, from runs that aren't among those timed here. Free molecules and solids were relaxed in rev-vdW-DF2 too, in cells and meshes of their own, and each method has one cutoff for them and the slab. Atoms count as bonded within 1.22 times the sum of their covalent radii plus 0.1 Å, and hollows of different stacking aren't told apart.", "search": "The learned potential PET-MAD began 18 scans and 40 guesses with the bonds half made, and refined the lowest, which it also tried at 24 other places. Another learned potential climbed from 32 copies of the lowest tops. DFT tried 3 of the lowest paths, and a lower one may exist. Moves between sites and conformers are taken to be faster than the step. One calculator jumped between all these structures, which is the likely cause of any warning on its trajectory's energy.", "known_errors": ["Against 15 barriers of small molecules on Ru, Rh, Ir and NiAl, derived from measurements (three are those of functionals that match molecular beams, one of them RPBE), the mean absolute error was 0.41 eV (46% of the mean size) in rev-vdW-DF2, 0.50 (55%) in r²SCAN+rVV10, 0.35 (39%) in optB88-vdW and 0.16 (18%) in RPBE. On average rev-vdW-DF2 put the 7 from the gas 0.56 eV (77%) too low, the 5 splittings on the surface 0.29 eV (31%) too low and the 3 recombinations 0.28 eV (22%) too high. In rev-vdW-DF2, 29 differences between them of over 0.2 eV (0.87 on average) were 58% off, and 86% had the right sign. So rev-vdW-DF2 missed our pass mark (0.2 eV and 25%, with differences under 50% off and 85% right in sign). RPBE met it. Trends between faces are barely tested. No measured case had a halogen, a precursor or a large ligand, or was on Mo or a silicide.", "A random 162 steps were searched again on PET-MAD alone, about three times as hard and from another seed. In rev-vdW-DF2 its top was over 0.1 eV lower (about 14% of a typical barrier) in 24, and that much higher in 11. Only 10 of the lower ones were converged saddles that lead to the products, and those were at most 0.5 eV lower.", "As a test of the program alone, VASP made r²SCAN+rVV10 single points on the same structures for 1099 steps of smaller fragments without spin. Its barriers differed from our DFT code's by a mean 0.004 eV (0.6% of their mean size), and by at most 0.03."], "outcome": "The top is a saddle that was converged on DFT's forces, with a negative curvature along its mode. DFT relaxations from its two sides gave the structures before and after it. Those could stop at 0.05 eV/Å, so either may be a shelf and no true minimum.", "top_above_the_reactants_eV": {"rev-vdW-DF2": 0.72, "r²SCAN+rVV10": 0.78, "optB88-vdW": 0.81, "RPBE": 0.86, "range": "0.14 eV, 18% of their mean size (0.09 eV without RPBE)"}, "top_above_the_free_molecule_eV": {"rev-vdW-DF2": -0.04, "r²SCAN+rVV10": -0.07, "optB88-vdW": 0.07, "RPBE": 0.96, "range": "1.03 eV, 361% of their mean size (0.14 eV without RPBE)", "signs": "differ"}, "reaction_energy_eV": {"rev-vdW-DF2": 0.0, "r²SCAN+rVV10": -0.01, "optB88-vdW": 0.03, "RPBE": 0.12, "range": "0.13 eV, of values near zero (0.04 eV without RPBE)", "signs": "too near zero to tell"}, "rates": {"about": "By transition-state theory, at kT/h over the highest in free energy of the top and the two sides, with no tunnelling, diffusion or count of equivalent paths. Where two fragments meet, a constant is per site, and is to be multiplied by both coverages. The adsorbate's atoms vibrate harmonically on a rigid slab, with imaginary modes and those under 50 cm⁻¹ raised to that, which understates the entropy of what is loosely bound.", "°C": [200, 300, 400], "forward": {"rev-vdW-DF2_zero_point_change_to_the_top_eV": -0.16, "rev-vdW-DF2_prefactor_over_the_top_at_300_°C_per_s": "1.1e+13", "log10_rate_constant_per_s": {"rev-vdW-DF2": [7.0, 8.1, 8.9], "r²SCAN+rVV10": [6.4, 7.6, 8.5], "optB88-vdW": [6.0, 7.3, 8.2], "RPBE": [5.5, 6.9, 7.8], "range": [1.5, 1.2, 1.1], "range_without_RPBE": [1.0, 0.8, 0.7]}}, "backward": {"rev-vdW-DF2_zero_point_change_to_the_top_eV": -0.04, "rev-vdW-DF2_prefactor_over_the_top_at_300_°C_per_s": "7.6e+12", "log10_rate_constant_per_s": {"rev-vdW-DF2": [5.6, 6.9, 7.8], "r²SCAN+rVV10": [4.9, 6.3, 7.3], "optB88-vdW": [4.9, 6.4, 7.4], "RPBE": [5.3, 6.6, 7.6], "range": [0.7, 0.6, 0.5], "range_without_RPBE": [0.7, 0.6, 0.5]}}, "from_the_gas": {"about": "Of an ideal gas that is trapped at every collision, and then either leaves or takes this step, on 15 sites a nm².", "collisions_per_site_and_s_at_10_Pa": [12000.0, 11000.0, 10000.0], "log10_chance_per_collision": {"rev-vdW-DF2": [-3.5, -3.7, -3.8], "r²SCAN+rVV10": [-3.2, -3.4, -3.5], "optB88-vdW": [-4.7, -4.6, -4.6], "RPBE": [-14.2, -12.5, -11.3], "range": [11.0, 9.1, 7.8], "range_without_RPBE": [1.5, 1.2, 1.1]}}}, "in_rev-vdW-DF2": {"apart": {"CH3CHCH2*": "C to 1 Si and 1 Ti; C to 1 Si", "CH3CHCH*": "C to 1 Si and 1 Ti (×2)", "H*": "H to 1 Si and 1 Ti"}, "along_the_path": {"before": {"eV_against_the_top_on_the_structures_mesh": -0.71, "parting_C1–H3_Å": 1.12, "bonded": "C to 1 Si and 1 Ti; C to 1 Si"}, "top": {"eV_against_the_top_on_the_structures_mesh": 0.0, "parting_C1–H3_Å": 1.67, "bonded": "C to 1 Si and 1 Ti (×2); H to 1 Si and 1 Ti"}, "after": {"eV_against_the_top_on_the_structures_mesh": -0.41, "parting_C1–H3_Å": 2.48, "bonded": "C to 1 Si and 1 Ti (×2); H to 1 Si and 2 Ti"}}, "at_the_top": {"bonds_to_the_slab_Å": {"C1–Si(s)": [1.86], "C1–Ti(s)": [2.25], "H3–Ti(s)": [1.8], "H3–Si(s)": [1.9], "C4–Si(s)": [2.21], "C4–Ti(s)": [2.45]}, "own_bonds_Å": {"C1–H2": 1.1, "C1–C4": 1.48, "C4–H5": 1.11, "C4–C6": 1.52, "C6–H7": 1.1, "C6–H8": 1.1, "C6–H9": 1.1}, "bader_charge_e": -1.41, "bader_charges_e": {"C1": -0.91, "H2": 0.06, "H3": -0.24, "C4": -0.38, "H5": 0.03, "C6": 0.03, "H7": 0.01, "H8": -0.0, "H9": 0.01}, "work_function_eV": {"clean": 4.68, "with_it": 4.31}, "d_band_centre_of_the_bonded_atoms_when_clean_eV": 1.13, "largest_move_of_a_slab_atom_Å": 0.47, "wavenumbers_cm-1": "920i 95 142 190 260 299 342 458 578 654 841 902 932 992 1056 1111 1135 1265 1354 1423 1429 1541 2833 2919 2979 2999 3008", "structure_Å": "C1 0.00 0.00 1.10; H2 -0.53 0.49 1.93; H3 -0.52 1.35 0.26; C4 1.46 -0.19 1.24; H5 1.67 -1.27 1.40; C6 2.19 0.63 2.30; H7 3.28 0.61 2.17; H8 1.87 1.68 2.29; H9 1.96 0.22 3.30; Ti(s) 0.72 0.74 -0.90; Si(s) -0.84 -1.33 0.12; Si(s) -0.42 3.05 -0.59; Si(s) 2.60 -0.77 -0.56"}}, "notes": ["In RPBE the reactant lies above the free molecule at this structure, so that method's rates here mean little.", "No barrier was sought between the gas and its adsorbed state."], "run_times": ["a search for a fragment's poses with the learned potential PET-MAD (81 atoms): 477 s on 16 vCPUs (AMD EPYC).", "a search for a step's saddles with the learned potential PET-MAD (81 atoms): 654 s on 16 vCPUs (AMD EPYC).", "rev-vdW-DF2 search for a saddle and its ends in our DFT code, with the learned potential PET-MAD choosing the steps (81 atoms): 621 s on 16 vCPUs (AMD EPYC).", "rev-vdW-DF2 relaxation of a slab in our DFT code (72 atoms): 25 s on 16 vCPUs (AMD EPYC).", "rev-vdW-DF2 single point on a slab in our DFT code, with a search for lower electronic states, 3 runs (72 to 81 atoms): 15 to 253 s each on 16 vCPUs (AMD EPYC).", "r²SCAN+rVV10 single point on a slab in our DFT code, with a search for lower electronic states, 2 runs (72 to 81 atoms): 68 to 271 s each on 16 vCPUs (AMD EPYC, Intel Xeon).", "optB88-vdW single point on a slab in our DFT code, with a search for lower electronic states, 2 runs (72 to 81 atoms): 23 to 54 s each on 16 vCPUs (AMD EPYC).", "RPBE single point on a slab in our DFT code, with a search for lower electronic states, 2 runs (72 to 81 atoms): 31 to 40 s each on 16 vCPUs (AMD EPYC).", "searches for saddles and their ends with a learned potential, and not DFT (81 atoms): 26 s on one shared H100.", "rev-vdW-DF2 force constants of an adsorbate by finite differences in our DFT code, 2 runs (81 atoms): 382 to 423 s each on 16 vCPUs (AMD EPYC)."]}